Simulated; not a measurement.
{"material": "amorphous SiO₂/largely crystalline HfO₂ with an oxide layer of 75% Sc and 25% Gd", "family": "dipole layers between amorphous silica and largely crystalline hafnia", "design": {"dopant": "Sc", "codopant": "Gd", "share": 25}, "added_cations_1e14_per_cm2": {"Gd": 1.81, "Sc": 5.44}, "method": "Learned potentials made this structure. NEP89 quenched the two films, and PET-MAD relaxed them, and then, with every mass set to 25 u, melted the middle of the stack at 5000 K, held it at 3200 K for 4.5 ps, cooled it to 1400 K in 9 ps and then to 100 K, and relaxed it. r²SCAN in VASP at 420 eV (PAW, Γ point, dipole correction) then relaxed it for up to 12 steps, towards 0.12 eV/Å. Atoms tagged 0 stayed where the potentials put them, and those tagged 2 moved as one body. A threshold shift is the vacuum step of a blank, which is the same stack with a layer of HfO₂, less this stack's. The learned potential is poor for open 4f shells, so it melted Y in place of Gd, and only the DFT relaxation tells the two apart. There Gd is trivalent, with its 4f electrons held in the core, so their levels are left out of the gap. Our DFT code has no PAW file of Eu, Gd or Yb with 4f in the core, so VASP calculated these cells. The undoped ones are our DFT code's.", "check_against_measurements": "This method missed its check: for six elements, differences between mean shifts were 0.32 V off, where 0.25 was allowed and predicting no change gives 0.44. That supports a large change's direction, and not its size. The other quantities are unchecked. Measured with Gd alone, in other stacks: about −0.35 V from a cap of unknown dose, though +0.11 V without the gate's silicon overlayer (Caraveo-Frescas et al., Applied Physics Letters, 2012). Measured with Sc alone, in other stacks: −0.05 V for a whole film of its oxide, with fixed charge taken out (Adachi et al., ECS Transactions 11(4), 157, 2007).", "limits": "There is no silicon channel, gate metal or fixed charge, and the layer was put at the interface by hand. The potentials have no explicit long-range electrostatics. PET-MAD's energies favour large dipoles more than r²SCAN's do, so it probably exaggerates differences between layers. The slab's free faces can set its gap. The melt's height is fixed by an assumed volume for each oxide, which the added thickness mostly repeats.", "note": "This is one small glass. Its step scatters from glass to glass by 0.6 to 1.2 V, depending on the layer, so only the mean of many is a prediction. A state's shares are of its weight inside VASP's PAW spheres, and another division would give other shares.", "zero_of_the_shifts": "The blank only adds HfO₂ to HfO₂, which should shift nothing, yet its vacuum step lies 0.26 ± 0.05 V from that of the stack with no layer, for an unknown cause. So the zero of these shifts is unsure by about that much, and those from the blank were mostly more negative than the measured ones.", "threshold_shift_of_all_cells_V": {"mean": -0.302, "standard_error": 0.073, "cells": 128, "mean_from_the_stack_with_no_layer": -0.037}, "r2SCAN": {"vacuum_step_hafnia_less_silica_eV": -1.141, "slab_gap_eV": 4.459, "highest_filled_state_shares": {"Si": 0.0, "O": 0.95, "Hf": 0.05, "Gd": 0.0, "Sc": 0.0}, "lowest_empty_state_shares": {"Si": 0.0, "O": 0.11, "Hf": 0.26, "Gd": 0.04, "Sc": 0.59}, "threshold_shift_V": -0.475, "largest_force_left_eV_per_angstrom": 0.156, "dopants": {"Gd": {"effective_coordination_number": 6.06, "oxygen_bond_angstrom": 2.326, "share_of_its_oxygens_on_Si": 0.31, "share_of_its_oxygens_on_Hf": 0.85}, "Sc": {"effective_coordination_number": 5.12, "oxygen_bond_angstrom": 2.084, "share_of_its_oxygens_on_Si": 0.39, "share_of_its_oxygens_on_Hf": 0.7}}, "Si_O_Si_bridges": 42, "oxygens_on_one_Si": 12, "O_O_bonds": 0}, "structure_from_the_learned_potentials": {"cell_angstrom": [10.5, 10.5, 28.0], "elements": "Si O Si O O O O O O Si O O O O Si Si O Si O Si O O O O Si O Si Si O O Si O O Si Si Si O O O Si O Si O O O Si Si Si Si O O O O O O O O O O O Si Si O O Si O O Si O O O O Hf O O O O O O O O O O O Hf Hf Hf O Hf O O O O O Hf Hf O O Hf O Hf O O O Hf O O O O Hf Hf O O Hf O O O O Hf Hf O O Hf Hf O O Hf O O Hf O O O Hf Hf O O O Hf O Hf O Hf O O O O O Gd O O Gd Sc Sc O O O Sc Sc O O Sc Sc O", "tags": "11101010110010101110000110000110000010011010110111100110111000100001110011112122211211121222111221212222121122212221211121121112211112211221222211111111111111111111", "positions_angstrom": [[8.551, 1.136, 10.61], [9.967, 0.995, 9.818], [4.079, 8.645, 11.224], [9.895, 1.526, 5.973], [5.303, 1.572, 12.437], [2.95, 8.216, 5.25], [5.007, 8.866, 12.565], [3.954, 6.67, 8.675], [8.168, 2.678, 10.286], [1.219, 1.96, 14.25], [7.539, 0.433, 5.204], [5.524, 9.154, 5.176], [1.846, 5.04, 12.218], [8.316, 4.594, 7.616], [10.283, 8.277, 11.079], [4.426, 3.384, 8.498], [6.474, 3.822, 11.757], [6.998, 5.282, 8.402], [1.702, 1.513, 10.529], [0.412, 2.685, 6.516], [1.203, 8.597, 7.162], [1.874, 0.763, 8.14], [1.94, 2.366, 6.099], [6.398, 6.839, 8.124], [8.078, 7.241, 12.845], [10.326, 4.081, 5.951], [7.068, 9.426, 5.646], [8.041, 10.284, 8.245], [0.317, 2.795, 8.144], [5.08, 8.577, 9.926], [1.686, 0.258, 11.588], [9.375, 7.399, 7.196], [2.1, 6.208, 6.745], [9.219, 7.242, 5.578], [4.06, 9.236, 5.905], [2.875, 1.327, 6.95], [1.63, 0.934, 13.044], [3.12, 4.274, 8.17], [8.546, 5.795, 5.253], [7.868, 4.107, 11.009], [8.39, 0.776, 12.16], [1.636, 7.568, 5.972], [8.274, 10.428, 15.354], [5.764, 4.244, 8.145], [7.528, 5.273, 9.919], [5.111, 2.985, 11.618], [8.265, 1.59, 6.081], [5.059, 7.799, 8.478], [1.961, 6.268, 11.153], [4.535, 2.971, 10.092], [8.755, 7.934, 11.521], [0.289, 7.352, 5.046], [3.415, 0.221, 5.906], [0.671, 7.093, 11.742], [3.278, 7.215, 11.336], [9.588, 9.929, 7.91], [6.708, 6.394, 12.885], [7.678, 10.442, 9.806], [0.419, 9.69, 11.554], [7.849, 1.303, 7.66], [10.303, 8.498, 7.959], [2.657, 5.803, 8.219], [1.723, 5.915, 9.573], [7.112, 9.356, 7.278], [8.732, 4.411, 6.072], [4.313, 8.902, 7.456], [8.168, 8.371, 5.044], [0.819, 1.561, 9.139], [3.004, 9.858, 11.239], [10.446, 8.104, 9.495], [4.19, 2.051, 7.596], [7.878, 3.098, 5.58], [4.425, 10.0, 16.73], [3.62, 6.768, 14.21], [0.882, 0.749, 19.33], [0.935, 6.125, 19.206], [0.863, 4.361, 22.955], [3.03, 3.601, 17.83], [4.365, 4.362, 22.955], [0.864, 9.611, 22.955], [9.616, 1.952, 20.946], [4.366, 1.179, 19.306], [5.963, 3.431, 17.641], [7.864, 9.61, 22.954], [7.971, 9.947, 17.491], [4.962, 2.524, 14.444], [6.048, 7.278, 18.856], [4.366, 9.61, 22.955], [2.666, 7.485, 18.69], [6.115, 9.928, 21.135], [6.113, 1.954, 20.946], [9.616, 9.927, 21.134], [7.864, 5.974, 19.334], [2.747, 8.737, 16.764], [7.775, 4.584, 17.79], [2.614, 8.46, 22.526], [4.361, 7.17, 22.893], [6.16, 0.38, 17.428], [9.616, 3.21, 22.528], [0.716, 8.82, 15.248], [4.365, 5.795, 21.425], [7.867, 4.361, 22.956], [7.867, 7.169, 22.896], [4.366, 1.92, 22.902], [9.608, 7.241, 18.683], [2.614, 4.679, 21.137], [0.795, 8.518, 18.391], [4.569, 4.307, 15.333], [9.616, 4.674, 21.133], [6.115, 3.21, 22.529], [9.616, 8.459, 22.526], [7.523, 8.546, 13.722], [0.865, 7.168, 22.899], [4.366, 0.548, 21.43], [2.609, 7.206, 20.942], [7.702, 8.488, 18.87], [0.866, 1.92, 22.901], [0.694, 3.185, 18.738], [5.429, 7.549, 13.985], [1.03, 10.037, 16.925], [2.617, 1.958, 20.947], [4.543, 8.59, 18.521], [9.622, 2.008, 18.83], [2.615, 3.212, 22.53], [7.884, 0.683, 19.264], [8.965, 3.025, 16.906], [2.49, 1.982, 18.834], [6.116, 4.678, 21.137], [6.116, 7.203, 20.943], [6.223, 1.894, 18.862], [7.942, 3.222, 19.244], [2.719, 6.232, 17.109], [6.274, 6.016, 17.288], [7.866, 0.545, 21.428], [0.864, 5.797, 21.426], [9.7, 0.427, 17.502], [4.329, 6.059, 19.26], [7.865, 1.919, 22.897], [0.866, 0.547, 21.429], [4.599, 0.712, 15.132], [7.867, 5.794, 21.426], [9.618, 7.203, 20.944], [6.115, 8.46, 22.525], [2.616, 9.931, 21.138], [9.28, 6.734, 13.838], [4.204, 3.71, 12.757], [9.508, 5.685, 17.392], [9.046, 8.279, 16.866], [1.048, 4.731, 17.307], [9.038, 4.64, 11.964], [6.962, 2.212, 14.594], [6.791, 0.19, 13.456], [2.111, 7.322, 15.41], [10.446, 5.035, 13.249], [10.43, 2.993, 13.971], [1.235, 5.503, 14.956], [2.53, 2.817, 14.625], [9.261, 8.578, 14.98], [2.997, 4.746, 13.985], [5.453, 8.632, 15.633], [0.542, 1.089, 15.456], [8.958, 1.929, 15.254], [4.488, 4.829, 17.282], [2.67, 0.675, 17.269]]}, "structure_after_r2SCAN": {"cell_angstrom": [10.5, 10.5, 28.0], "elements": "Si O Si O O O O O O Si O O O O Si Si O Si O Si O O O O Si O Si Si O O Si O O Si Si Si O O O Si O Si O O O Si Si Si Si O O O O O O O O O O O Si Si O O Si O O Si O O O O Hf O O O O O O O O O O O Hf Hf Hf O Hf O O O O O Hf Hf O O Hf O Hf O O O Hf O O O O Hf Hf O O Hf O O O O Hf Hf O O Hf Hf O O Hf O O Hf O O O Hf Hf O O O Hf O Hf O Hf O O O O O Gd O O Gd Sc Sc O O O Sc Sc O O Sc Sc O", "tags": "11101010110010101110000110000110000010011010110111100110111000100001110011112122211211121222111221212222121122212221211121121112211112211221222211111111111111111111", "positions_angstrom": [[8.598, 1.16, 10.616], [10.016, 0.954, 9.832], [4.186, 8.704, 11.166], [9.895, 1.526, 5.973], [5.378, 1.644, 12.405], [2.95, 8.216, 5.25], [5.137, 8.89, 12.487], [3.954, 6.67, 8.675], [8.291, 2.719, 10.26], [1.426, 2.107, 14.156], [7.539, 0.433, 5.204], [5.524, 9.154, 5.176], [1.969, 5.084, 12.101], [8.316, 4.594, 7.616], [10.402, 8.369, 11.075], [4.426, 3.384, 8.498], [6.563, 3.84, 11.693], [6.997, 5.285, 8.379], [1.746, 1.597, 10.501], [0.412, 2.685, 6.516], [1.203, 8.597, 7.162], [1.874, 0.763, 8.14], [1.94, 2.366, 6.099], [6.393, 6.823, 8.05], [8.199, 7.29, 12.783], [10.326, 4.081, 5.951], [7.068, 9.426, 5.646], [8.041, 10.284, 8.245], [0.317, 2.795, 8.144], [5.171, 8.578, 9.869], [1.846, 0.345, 11.555], [9.375, 7.399, 7.196], [2.1, 6.208, 6.745], [9.219, 7.242, 5.578], [4.06, 9.236, 5.905], [2.875, 1.327, 6.95], [1.895, 1.053, 12.997], [3.12, 4.274, 8.17], [8.546, 5.795, 5.253], [7.956, 4.156, 10.958], [8.452, 0.832, 12.176], [1.636, 7.568, 5.972], [8.453, 10.564, 15.203], [5.764, 4.244, 8.145], [7.553, 5.316, 9.882], [5.191, 3.022, 11.553], [8.265, 1.59, 6.081], [5.073, 7.784, 8.442], [2.031, 6.342, 11.087], [4.566, 2.957, 10.066], [8.869, 8.044, 11.49], [0.289, 7.352, 5.046], [3.415, 0.221, 5.906], [0.749, 7.14, 11.731], [3.322, 7.312, 11.254], [9.588, 9.929, 7.91], [6.836, 6.44, 12.789], [7.697, 10.485, 9.81], [0.595, 9.746, 11.585], [7.849, 1.303, 7.66], [10.303, 8.498, 7.959], [2.657, 5.803, 8.219], [1.705, 5.967, 9.536], [7.112, 9.356, 7.278], [8.732, 4.411, 6.072], [4.313, 8.902, 7.456], [8.168, 8.371, 5.044], [0.832, 1.572, 9.136], [3.16, 9.961, 11.163], [10.542, 8.176, 9.497], [4.19, 2.051, 7.596], [7.878, 3.098, 5.58], [4.624, 10.178, 16.612], [3.766, 6.922, 14.035], [1.147, 0.879, 19.058], [1.174, 6.275, 18.966], [1.11, 4.53, 22.684], [3.288, 3.756, 17.618], [4.612, 4.53, 22.684], [1.111, 9.779, 22.685], [9.863, 2.121, 20.675], [4.61, 1.311, 19.037], [6.196, 3.601, 17.408], [8.112, 9.778, 22.684], [8.193, 10.098, 17.301], [5.147, 2.711, 14.337], [6.297, 7.435, 18.614], [4.613, 9.778, 22.684], [2.88, 7.644, 18.461], [6.362, 10.096, 20.865], [6.36, 2.123, 20.675], [9.863, 10.095, 20.864], [8.081, 6.125, 19.081], [2.951, 8.917, 16.611], [8.009, 4.74, 17.541], [2.861, 8.628, 22.255], [4.608, 7.338, 22.622], [6.4, 0.537, 17.222], [9.863, 3.379, 22.257], [0.913, 9.013, 15.082], [4.612, 5.963, 21.154], [8.114, 4.529, 22.685], [8.114, 7.337, 22.625], [4.613, 2.089, 22.632], [9.835, 7.387, 18.446], [2.862, 4.848, 20.866], [1.011, 8.644, 18.177], [4.786, 4.55, 15.13], [9.863, 4.843, 20.862], [6.362, 3.378, 22.258], [9.863, 8.628, 22.256], [7.634, 8.578, 13.673], [1.112, 7.337, 22.629], [4.613, 0.716, 21.159], [2.856, 7.374, 20.671], [7.921, 8.642, 18.664], [1.113, 2.088, 22.63], [0.942, 3.3, 18.5], [5.603, 7.6, 13.916], [1.247, 10.224, 16.77], [2.864, 2.126, 20.677], [4.783, 8.741, 18.306], [9.848, 2.171, 18.572], [2.862, 3.38, 22.259], [8.116, 0.865, 19.03], [9.201, 3.174, 16.672], [2.732, 2.146, 18.593], [6.363, 4.846, 20.867], [6.363, 7.372, 20.673], [6.461, 2.06, 18.611], [8.184, 3.386, 18.988], [2.954, 6.4, 16.888], [6.529, 6.202, 17.025], [8.113, 0.713, 21.157], [1.112, 5.965, 21.155], [9.914, 0.543, 17.336], [4.588, 6.22, 19.013], [8.112, 2.087, 22.627], [1.114, 0.716, 21.158], [4.834, 0.89, 15.017], [8.114, 5.963, 21.155], [9.865, 7.371, 20.673], [6.362, 8.628, 22.255], [2.863, 10.1, 20.868], [9.416, 6.819, 13.772], [4.298, 3.803, 12.651], [9.725, 5.84, 17.174], [9.267, 8.429, 16.674], [1.267, 4.868, 17.05], [9.119, 4.742, 11.89], [7.12, 2.396, 14.485], [6.783, 0.217, 13.509], [2.288, 7.519, 15.23], [10.591, 5.168, 13.129], [10.642, 3.116, 13.803], [1.393, 5.691, 14.781], [2.693, 3.0, 14.608], [9.467, 8.751, 14.788], [3.151, 4.904, 13.859], [5.618, 8.848, 15.442], [0.72, 1.235, 15.333], [9.109, 2.079, 14.989], [4.719, 5.024, 17.102], [2.895, 0.859, 17.03]]}, "run_times": ["melt and quench of 2 cells with the learned potential PET-MAD, 64 runs (164 atoms): 2,049 to 6,253 s each on 4 vCPUs (AMD EPYC, Intel Xeon).", "r²SCAN relaxation in VASP, 128 runs (164 atoms): 1,185 to 4,456 s each on 16 vCPUs (AMD EPYC, Intel Xeon).", "HSE06 single point in VASP, 4 runs (164 atoms): 1,251 to 1,996 s each on 16 vCPUs (AMD EPYC, Intel Xeon)."]}